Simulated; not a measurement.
{"formula": "TiSnSe4", "space_group": "C2/m", "property": "orbital make-up of the electronic states", "method": {"name": "r²SCAN+rVV10, with Löwdin's projections of the states", "program": "our DFT code", "known_error": "In our tests on 61 crystals, our DFT code and VASP agreed within 0.05 eV on a centre and 1 point on a share nine times in ten, but another choice of orbitals often changes a share by 10 to 60% of itself, and typically moves a centre by 0.1 eV, or by 0.3 for an early metal's d and 0.7 for a metal's p."}, "notes": ["Our DFT code projects the states on free atoms' orbitals, made orthogonal by Löwdin's method, and our own script averages over energy, so counts and shares are approximate.", "A shell's centre is the mean energy of the middle 80% of its filled states, over all its element's atoms, and its marks are the means around their 10% and 90% points. Its count includes its share of the bonds, so a formally empty shell has one too.", "Energies are from the Fermi level, and states are counted down to −17 eV. A shell may have gaps between its marks, so its centre is a mean and needn't be a level. Weight in a distant band can pull a mark far out, and the centre too.", "Densities of states are of both spins, and are converged to about 5%, except beside narrow peaks and in dips. Those at the Fermi level are averaged over about 0.1 eV, so beside a steep edge they take in its tail.", "The rest of the states lies in shells that aren't named, such as most elements' outer s, or in no orbital, as between the atoms. Most metals' empty p shells aren't projected on, so their neighbours' counts and shares take in part of that weight.", "These states are calculated without spin–orbit coupling, which would split Se 4p and Sn 5p."], "values": {"filled_shells": {"Ti 3d": {"electrons_per_atom": 2.6, "centre_eV": -2.4, "lower_mark_eV": null, "upper_mark_eV": -0.9}, "Sn 5s": {"electrons_per_atom": 1.3, "centre_eV": -7.8, "lower_mark_eV": -13.6, "upper_mark_eV": -4.6}, "Sn 5p": {"electrons_per_atom": 2.1, "centre_eV": null, "lower_mark_eV": null, "upper_mark_eV": -2.0}, "Se 4p": {"electrons_per_atom": 4.5, "centre_eV": -2.36, "lower_mark_eV": -4.8, "upper_mark_eV": -0.6}}, "states_at_the_fermi_level_per_eV_per_atom": 0.25, "mean_states_per_eV_per_atom_in_ranges_from_the_fermi_level": {"−1.5 to 0 eV": 0.71, "−0.3 to 0 eV": 0.45, "0 to 0.3 eV": 0.15, "0 to 1.5 eV": 0.47}, "shares_at_the_fermi_level_percent": {"Se 4p": 76, "Ti 3d": 14, "Sn 5s": 6, "Sn 5p": 1, "the rest": 2}, "states_at_the_fermi_level_per_eV_per_atom_of_its_element": {"Ti 3d": 0.21, "Sn 5s": 0.094, "Sn 5p": 0.019, "Se 4p": 0.29}}, "structure": {"cell": {"a": 13.681, "b": 3.685, "c": 6.552, "beta": 117.75}, "sites": [["Ti", "2a", 0, 0, 0], ["Sn", "2d", 0, 0.5, 0.5], ["Se", "4i", 0.1273, 0, 0.443], ["Se", "4i", 0.3755, 0, 0.0309]], "relaxed_in": "r²SCAN+rVV10", "starting_structure": "a calculated one from the Alexandria database"}, "ground_state": {"method": "r²SCAN+rVV10", "program": "our DFT code", "energy_above_hull_meV_per_atom": 66, "magnetic_order": "none"}, "notes_on_the_results": {"notes": ["Part of Sn 5p lies far down, among the s bands, which pull its lower mark down to −13.0 eV, and can pull its centre too, which comes out at −5.70 eV, so neither is given as a value.", "Part of Ti 3d lies far down, among the s bands, which pull its lower mark down to −6.6 eV, so that isn't given as a value.", "Within 1.5 eV of the Fermi level the density of states, per eV and atom and averaged over about 0.1 eV, is highest (1.07) at +1.40 eV. Within 1.5 eV of the Fermi level it is lowest (0.11) at +0.30 eV."]}, "run_times": {"this_property": ["Our DFT code, r²SCAN+rVV10 single point with density of states (6 atoms, 600 k-points, 4,332-point k-mesh for the density of states): 41 s on 16 vCPUs (AMD EPYC)."]}}